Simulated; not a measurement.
{"formula": "K2PbNpSe4", "space_group": "P2/m", "property": "effective masses", "method": {"name": "r²SCAN+rVV10 without spin–orbit coupling or phonons, as the bare bands' conductivity masses, averaged over each edge's carriers at 300 K", "program": "The DFT code and BoltzTraP2 26.3.1", "known_error": "We have no test on magnets or on bands as narrow as its electrons', whose masses depend strongly on the functional, and whose real carriers often hop as small polarons."}, "notes": ["A carrier's mass is the harmonic mean over directions.", "The distance to the next band is the least at one k-point, among the states within 0.1 eV of the edge.", "The moments are held in their order, which a real crystal may have lost at 300 K. Another order, even of nearly the same energy, can halve or double a heavy mass.", "Values are capped at 50 mₑ. A heavier mass is only rough, and the interpolation's noise can make it far too light.", "In reality an actinide's 5f bands are much changed by spin–orbit coupling and by correlation, which are left out, so the figures for any edge that is made of them are only a rough guide.", "The remaining notes are on the crystal's structure and ground state.", "A partly filled 5f shell has several states in r²SCAN, and a calculation can end in one that is up to 0.1 eV per atom above the lowest, with another gap and another ranking of the magnetic orders.", "The ground state's moments on neptunium are the spins alone, without the orbital moments that spin–orbit coupling brings. The real moments on neptunium, and their order, may be quite different, or they may vanish.", "r²SCAN puts the filled 5f levels of neptunium too high and the empty ones too low, so the real gap may be much wider than r²SCAN's.", "r²SCAN+rVV10 can choose the wrong magnetic order, or give one to a crystal that really has none."], "caution": "Some of these results are doubtful; see the notes after them.", "structure": {"cell": {"a": 7.55, "b": 4.294, "c": 7.855, "beta": 107.81}, "sites": [["K", "1a", 0, 0, 0], ["K", "1e", 0.5, 0.5, 0], ["Pb", "1f", 0, 0.5, 0.5], ["Np", "1g", 0.5, 0, 0.5], ["Se", "2m", 0.2628, 0, 0.7125], ["Se", "2n", 0.2806, 0.5, 0.2917]], "relaxed_in": "r²SCAN+rVV10", "starting_structure": "a calculated one from the Alexandria database"}, "values": {"electron_mass_mₑ": 13, "electron_masses_by_direction_mₑ": {"along b": 4.9, "at 5° from a": "over 50", "at 5° from the normal to the ab plane": "over 50"}, "electron_density_of_states_mass_mₑ": 13, "effective_density_of_conduction_states_at_300_K_per_cm3": 1.2e+21, "distance_to_the_next_conduction_band_of_its_spin_eV": 0.01, "hole_mass_mₑ": 0.88, "hole_masses_by_direction_mₑ": {"at 8° from the normal to the bc plane": 0.44, "along b": 1.3, "at 8° from c": 2.8}, "hole_density_of_states_mass_mₑ": 1.1, "effective_density_of_valence_states_at_300_K_per_cm3": 2.9e+19, "distance_to_the_next_valence_band_of_its_spin_eV": 0.23}, "ground_state": {"method": "r²SCAN+rVV10", "program": "dft", "energy_above_hull_meV_per_atom": 0, "magnetic_order": "antiferromagnetic", "kind_of_order_is_decided_in_this_method": false}, "notes_on_the_results": {"notes": ["Electrons: 4.87 mₑ along b, 86 at 5° from a and 160 at 5° from the normal to the ab plane, with a harmonic mean of 13.4. Their density-of-states mass, with all bands and valleys, is 12.9 mₑ. At the edge's own wavevector, the next band of its spin lies 0.09 eV higher. Among the states within 0.1 eV of the edge, that vertical distance falls to about 0.01 eV.", "The gap of these bands, 0.80 eV, is well under HSE06's, 1.45, so their edges may be other states than the real ones, or have other shapes.", "The magnetic cell is twice as large as the crystal's primitive cell. That folds the bands, so the next band can be the same one, brought from another wavevector.", "The remaining notes are on the crystal's structure and ground state.", "The magnetic order is undecided, since the lowest states are too close to rank with confidence.", "The gap depends on the order: in r²SCAN+rVV10 and on the same k-points, another state, with a net moment of 3.0 μB per formula unit, has a gap that is 0.10 eV narrower."]}, "run_times": {"this_property": ["r²SCAN+rVV10 single point with band energies, 6 runs (16 atoms, 84 k-points, spin-polarised): from 2.9 min (bands at 39 k-points) to 6.8 min (bands at 257 k-points) on 16 vCPUs (Intel Xeon), summing to 29 min.", "BoltzTraP2, band interpolation and Boltzmann transport (16 atoms, 12 bands, 533 irreducible k-points): 9 s on 4 vCPUs (Intel Xeon).", "Together these used 7.8 vCPU-hours."]}}